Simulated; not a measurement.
{"material": "amorphous Ge₆₃Ta₃₂Ti₅ oxide", "family": "optical oxide films and glasses", "design": {"base": "Ge", "second": "Ti", "second_percent": 5, "third": "Ta", "third_percent": 32, "fourth": null, "fourth_percent": 0}, "nominal_atomic_percent": {"Ge": 19.94, "O": 68.35, "Ta": 10.13, "Ti": 1.58}, "method": "One cell of this glass, which learned potentials quenched from the melt and DFT then relaxed. One cell's values scatter about the glass's. Springs kept the hot anions from pairing. So fast a quench leaves more disorder than a real glass has, and the composition may really crystallise or unmix. VASP then calculated the cells in r²SCAN+rVV10 at one k-point, without spin. A cell counts as relaxed if no force is over 0.15 eV/Å. A learned potential proposes how the ions follow a strain or a field, and directions in which it slides are pinned. That can leave one cell's modulus a fifth too high. The moduli are Voigt's averages, an upper bound. Neighbours are counted within 1.32 times the cation's usual distance to its three nearest anions, and their means are over the cations. The mean bond length averages each kind of bond's median. The formation energy is from the elements' crystals and molecules, whose runs had their own cutoff and k-meshes, with no correction. The electrons' responses are plain r²SCAN's. The spectrum is of independent electrons on a finer mesh, with the empty bands raised by HSE06's shift. Tauc's line is fitted where α is 30,000 to 200,000 per cm, and no gap is given where it ends well below the cells' lowest transitions. The index is at 633 nm, from ε∞ in a finite field, with that spectrum's dispersion.", "check_against_measurements": {"summary": "Against measurements on dense films and bulk glasses of oxides and oxynitrides, this method's mean error, and its root-mean-square error in a change, were: density 1% low and 5% (45 cases); Young's modulus 18% low and 21% (29 cases); index 1% high and 3% (34 cases); dielectric constant κ 3% low and 37% (76 cases); Tauc gap 13% low and 23% (31 cases, and 1 with no value). Over amorphous materials of all sorts, they were 1% high and 2% for 50 bond lengths, and 1% high and 13% for 53 coordination numbers. No formation energy or thermal conductivity was compared.", "properties": {"density": {"bar": "met", "least_change_taken_as_resolved": "12%"}, "Young's modulus": {"bar": "missed, with an error in a change of 21% (23% among films), against a bar of 11% and 64% for predicting no change", "least_change_taken_as_resolved": "26%"}, "refractive index": {"bar": "missed, with an error in a change of 4.1% among films, against a bar of 3.5% and 19% for predicting no change", "least_change_taken_as_resolved": "7%"}, "dielectric constant κ": {"bar": "missed, with an error in a change of 37% (45% among films), against a bar of 15% and 90% for predicting no change", "least_change_taken_as_resolved": "57%"}, "Tauc gap": {"bar": "missed, with an error in a change of 23%, against a bar of 9% and 39% for predicting no change", "least_change_taken_as_resolved": "26%"}, "mean bond length": {"bar": "missed, with an error in a change of 2.7% among films, against a bar of 2% and 22% for predicting no change", "least_change_taken_as_resolved": "4%"}, "mean coordination number": {"bar": "missed, with an error in a change of 13% (15% among films), against a bar of 10% and 69% for predicting no change", "least_change_taken_as_resolved": "17%"}}}, "atoms_in_the_cell": {"Ge": 19, "O": 67, "Ta": 10, "Ti": 2}, "density_g_per_cm3": 4.994, "youngs_modulus_gpa": 55.317, "mean_coordination": 4.516, "mean_bond_length_angstrom": 1.831, "formation_energy_ev_per_atom": -2.262, "bulk_modulus_gpa": 33.916, "shear_modulus_gpa": 22.52, "failures": [], "structure_from_the_learned_potential": {"cubic_cell_side_angstrom": 11.402, "positions_angstrom": {"Ge": [[5.118, 5.987, 0.09], [1.336, 0.172, 7.451], [9.055, 2.824, 5.615], [8.532, 8.494, 9.121], [8.112, 2.773, 8.664], [9.119, 10.39, 0.067], [6.12, 10.959, 5.534], [0.235, 1.067, 4.57], [2.243, 4.968, 11.137], [5.97, 2.573, 6.396], [1.094, 3.927, 4.326], [0.4, 5.407, 6.794], [10.007, 4.833, 2.873], [4.101, 8.436, 5.165], [1.545, 2.117, 9.974], [5.625, 7.4, 8.909], [5.97, 9.491, 2.811], [10.328, 0.797, 9.295], [2.959, 0.371, 0.775]], "O": [[11.208, 2.235, 9.8], [10.035, 1.429, 5.236], [9.887, 9.444, 1.293], [11.015, 0.259, 7.788], [2.786, 4.485, 1.351], [5.929, 10.068, 1.198], [5.843, 4.429, 0.005], [4.454, 1.063, 1.247], [3.52, 6.135, 10.695], [0.734, 5.824, 11.095], [0.545, 8.665, 2.869], [2.353, 5.173, 7.146], [8.228, 3.714, 10.155], [0.349, 4.833, 3.019], [7.373, 5.413, 1.887], [10.012, 5.768, 6.551], [4.301, 8.498, 9.234], [2.405, 9.098, 4.742], [5.257, 0.985, 6.093], [1.054, 2.325, 3.679], [2.379, 10.727, 2.054], [9.424, 4.108, 4.446], [0.844, 6.719, 5.648], [7.015, 2.38, 1.229], [6.479, 2.781, 8.067], [3.021, 10.7, 10.73], [7.114, 7.971, 8.233], [3.158, 8.474, 0.914], [11.315, 11.353, 3.291], [1.436, 0.681, 5.779], [8.039, 9.406, 10.501], [0.478, 7.747, 7.954], [0.397, 3.855, 5.916], [5.071, 6.105, 7.867], [6.155, 6.987, 10.533], [4.347, 9.026, 3.394], [9.423, 9.391, 7.95], [8.515, 7.933, 5.788], [9.563, 6.443, 3.431], [2.542, 6.984, 2.927], [8.647, 1.164, 9.096], [1.954, 9.949, 7.506], [4.873, 6.517, 1.747], [7.7, 10.82, 6.271], [9.647, 7.245, 9.764], [5.151, 4.622, 3.32], [6.334, 10.912, 3.787], [10.474, 10.947, 10.492], [0.185, 5.277, 8.558], [9.173, 3.26, 7.323], [6.784, 7.989, 3.173], [1.262, 8.291, 10.237], [4.648, 6.693, 4.73], [6.081, 0.578, 10.371], [9.434, 4.068, 1.431], [9.139, 9.842, 4.101], [1.786, 1.515, 0.203], [2.715, 4.613, 4.441], [11.144, 9.45, 5.776], [2.331, 3.676, 9.991], [4.837, 3.898, 6.179], [7.355, 2.518, 5.306], [7.263, 5.657, 4.914], [8.222, 0.2, 0.864], [5.214, 9.51, 5.993], [3.239, 7.604, 6.53], [2.176, 1.223, 8.595]], "Ta": [[7.637, 3.93, 0.571], [6.286, 0.558, 0.679], [1.253, 8.47, 6.367], [9.17, 9.608, 6.028], [6.399, 6.101, 3.313], [0.061, 6.854, 9.579], [3.475, 5.396, 2.835], [3.954, 5.588, 6.434], [2.361, 8.923, 2.7], [2.983, 8.868, 10.539]], "Ti": [[8.999, 6.24, 5.191], [10.49, 9.795, 2.942]]}}, "structure_relaxed_by_dft": {"cubic_cell_side_angstrom": 11.316, "positions_angstrom": {"Ge": [[5.098, 5.954, 0.08], [1.362, 0.146, 7.353], [9.008, 2.759, 5.561], [8.423, 8.455, 9.041], [8.053, 2.691, 8.606], [9.022, 10.321, 0.049], [6.071, 10.875, 5.493], [0.259, 1.023, 4.476], [2.225, 4.925, 11.045], [5.922, 2.532, 6.344], [1.098, 3.899, 4.339], [0.371, 5.31, 6.825], [9.963, 4.835, 2.867], [4.062, 8.363, 5.093], [1.521, 2.114, 9.862], [5.551, 7.35, 8.79], [5.941, 9.432, 2.757], [10.249, 0.728, 9.18], [2.922, 0.435, 0.795]], "O": [[11.096, 2.196, 9.674], [9.972, 1.345, 5.166], [9.73, 9.288, 1.25], [10.94, 0.213, 7.659], [2.799, 4.404, 1.329], [5.898, 10.012, 1.142], [5.842, 4.402, 11.315], [4.414, 1.092, 1.34], [3.501, 6.088, 10.598], [0.723, 5.801, 11.086], [0.511, 8.567, 2.811], [2.302, 5.102, 7.137], [8.212, 3.613, 10.099], [0.394, 4.838, 3.032], [7.375, 5.38, 1.899], [9.895, 5.671, 6.59], [4.235, 8.46, 9.105], [2.365, 9.001, 4.682], [5.171, 0.958, 6.058], [1.082, 2.316, 3.63], [2.32, 10.675, 2.038], [9.383, 4.06, 4.412], [0.772, 6.624, 5.633], [6.972, 2.399, 1.372], [6.417, 2.771, 8.013], [2.996, 10.719, 10.632], [7.037, 7.931, 8.106], [3.159, 8.465, 0.849], [11.215, 11.26, 3.166], [1.481, 0.609, 5.667], [7.89, 9.415, 10.377], [0.458, 7.672, 7.934], [0.387, 3.759, 5.923], [5.031, 6.031, 7.768], [6.113, 6.972, 10.422], [4.308, 8.985, 3.334], [9.382, 9.347, 7.916], [8.502, 7.919, 5.777], [9.494, 6.432, 3.454], [2.529, 6.918, 2.84], [8.552, 1.053, 8.996], [1.98, 9.834, 7.493], [4.864, 6.469, 1.751], [7.646, 10.785, 6.248], [9.493, 7.2, 9.742], [5.152, 4.555, 3.304], [6.293, 10.856, 3.741], [10.423, 10.815, 10.407], [0.163, 5.218, 8.59], [9.143, 3.153, 7.277], [6.756, 7.941, 3.157], [1.183, 8.289, 10.213], [4.613, 6.633, 4.65], [6.03, 0.748, 10.333], [9.438, 4.059, 1.408], [9.04, 9.789, 4.062], [1.75, 1.585, 0.214], [2.72, 4.616, 4.477], [11.106, 9.417, 5.713], [2.316, 3.67, 9.856], [4.781, 3.834, 6.112], [7.302, 2.454, 5.246], [7.209, 5.61, 4.955], [8.194, 0.251, 0.882], [5.194, 9.399, 5.942], [3.189, 7.51, 6.459], [2.18, 1.221, 8.491]], "Ta": [[7.627, 3.889, 0.595], [6.248, 0.628, 0.726], [1.245, 8.362, 6.34], [9.149, 9.609, 5.994], [6.385, 6.05, 3.324], [0.006, 6.824, 9.576], [3.473, 5.332, 2.81], [3.877, 5.5, 6.348], [2.33, 8.856, 2.642], [2.922, 8.887, 10.4]], "Ti": [[8.935, 6.213, 5.22], [10.369, 9.694, 2.878]]}}, "run_times": ["melt and quench on the learned potential PET-MAD-S 1.6 (with VASP's single points, to correct its pressure), 6 runs (98 to 101 atoms): 7,853 to 17,191 s each on 4 vCPUs (AMD EPYC).", "r²SCAN+rVV10 relaxation in VASP, 6 runs (98 to 101 atoms): 694 to 2,454 s each on 16 vCPUs (AMD EPYC, Intel Xeon).", "r²SCAN response to a field in VASP, 4 runs (98 to 101 atoms): 1,497 to 4,153 s each on 16 vCPUs (AMD EPYC, Intel Xeon).", "r²SCAN+rVV10 force constants in VASP, 4 runs (98 to 101 atoms): 882 to 3,541 s each on 16 vCPUs (AMD EPYC, Intel Xeon).", "r²SCAN+rVV10 elastic constants in VASP, 6 runs (98 to 101 atoms): 1,553 to 3,045 s each on 16 vCPUs (AMD EPYC, Intel Xeon).", "HSE06 levels in VASP, 4 runs (98 to 101 atoms): 243 to 413 s each on 16 vCPUs (AMD EPYC, Intel Xeon).", "r²SCAN optical spectrum in VASP, 4 runs (98 to 101 atoms): 1,001 to 2,341 s each on 16 vCPUs (AMD EPYC, Intel Xeon).", "r²SCAN response to a field in VASP (again, by damped steps, as the Born charges had missed their sum rule) (101 atoms): 4,518 s on 16 vCPUs (Intel Xeon)."]}